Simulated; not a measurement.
{"formula": "Mn2GeO4", "space_group": "Pnma", "property": "refractive index and optical absorption", "method": {"name": "r²SCAN+U by independent particles, moved to HSE06's gap, without excitons, local fields, phonons or spin–orbit coupling", "program": "dft", "known_error": "We have no test on magnets, and in our tests on 54 other crystals with direct gaps over 1.2 eV, it missed the refractive index measured below the gap by 3% on average."}, "notes": ["In a magnet one shift for all transitions is crude, and those within an ion's own shell, which colour many such crystals, are missing.", "The onsets share the error of HSE06's gap. In our tests on eight chalcogenides of divalent manganese, HSE06 missed the measured gap by 0.3 eV on average, and was about 1 eV too narrow in the one oxide.", "The remaining notes are on the crystal's structure and ground state.", "In our tests on oxides of divalent Mn or Ni, the gap in r²SCAN with a U was mostly too narrow, by up to 1.8 eV.", "r²SCAN+U can choose the wrong magnetic order, or give one to a crystal that really has none."], "structure": {"cell": {"a": 10.704, "b": 6.311, "c": 5.067}, "sites": [["Mn", "4a", 0, 0, 0], ["Mn", "4c", 0.2201, 0.25, 0.489], ["Ge", "4c", 0.4031, 0.25, 0.9341], ["O", "4c", 0.0537, 0.25, 0.7198], ["O", "4c", 0.4064, 0.25, 0.2775], ["O", "8d", 0.1652, 0.5295, 0.2743]], "relaxed_in": "r²SCAN+U (U = 1.7 eV on Mn)", "starting_structure": "a calculated one from the Materials Project"}, "values": {"refractive_index_at_long_wavelengths": 1.87, "electronic_permittivity": 3.48, "refractive_index_at_589_nm": 1.9, "refractive_index_at_589_nm_by_polarisation": {"along a": 1.87, "along b": 1.9, "along c": 1.94}, "birefringence_at_long_wavelengths": 0.066, "birefringence_at_589_nm": 0.07, "abbe_number": 30, "onset_of_direct_absorption_at_1_per_μm_eV": 3.45, "onset_above_band_gap_eV": 0.56, "onset_of_direct_absorption_at_10_per_μm_eV": 5.26, "direct_absorption_at_589_nm_per_μm": 0, "efficiency_of_an_ideal_solar_cell_0.5_μm_thick_by_direct_absorption_percent": 1.8}, "measured": ["Measured on Mn2GeO4 (high-pressure form, orthorhombic, Pbam): refractive index 2.04 (mean index)."], "ground_state": {"method": "r²SCAN+U", "program": "dft", "energy_above_hull_meV_per_atom": 0, "magnetic_order": "antiferromagnetic"}, "notes_on_the_results": {"notes": ["Every transition is moved up by 1.00 eV, which makes the least direct gap 2.89 eV, as in HSE06. That is also its band gap, to within 0.02 eV.", "The transition across r²SCAN+U's least direct gap, at Γ, is forbidden or nearly so: its Kane energy 2|p|²/m is under 0.01 eV. The first transition at that point whose mean Kane energy is 1 eV or more lies 2.34 eV higher.", "Direct absorption that is under 1 per μm, but can still matter in a thick piece, begins at the least direct gap of 2.89 eV.", "Some polarisation reaches 1 per μm at 3.32 eV, and at 3.58 eV all of them do, a spread of 0.26 eV. By axis, it is first reached at 3.50 eV along a, 3.32 eV along b and 3.58 eV along c.", "Up to 10 eV, the mean ε₂, smoothed, has a peak of 3.5 at 9.1 eV.", "Sunlight (AM1.5G) offers 2.5 mA/cm² above the band gap of 2.89 eV, of which a film 500 nm thick on a mirror, with no reflection at its front, absorbs 0.8. With only the radiative loss of a perfect absorber with that gap, a film's efficiency would be 1.8%."]}, "run_times": {"this_property": ["HSE06 single point with band energies (28 atoms, 24 k-points, bands at 1 k-point, spin-polarised): 65 s on 16 vCPUs (AMD EPYC).", "r²SCAN+U single point with independent-particle optics, 2 runs (28 atoms, 120 k-points, spin-polarised): 57 s (1 k-point for the optics, 79 empty bands) and 32 min (117 empty bands) on 16 vCPUs (AMD EPYC).", "Together these used 9.0 vCPU-hours."]}}